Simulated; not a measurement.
{"formula": "Pd2AuF11", "space_group": "Ibam", "property": "relaxed structure and formation energy", "method": {"name": "r²SCAN+rVV10", "program": "our DFT code", "known_error": "On layered crystals in our tests, it missed measured formation enthalpies by 0.08 eV per atom and volumes by 1.9% on average; but in 131 F-rich crystals, r²SCAN+rVV10, mostly without a U, made every volume smaller than the measured one, by 6% on average. Its competing phases and elements may have used any of our builds. Put on one zero, their energies agreed within 0.13 meV per atom in nine of ten, but about one magnetic run in fifty ended in another state."}, "notes": ["A learned potential took the relaxation's first steps, and DFT finished it. No distortion of lower symmetry was looked for, except any that an order of spins or orbitals brings, so the crystal may be unstable against one.", "The values with spin–orbit coupling rest on a further run, with no atom moved. All the others leave it out. In our tests on six compounds, our DFT code and VASP differed by 0.01 eV per atom on average in the coupling's effect on the formation energy.", "The hull is built from a list of measured and predicted phases of these elements, in the same method. Most of those were relaxed by a learned potential and then loosely by DFT, which in a few left the potential's cell as it was.", "In our tests the cohesive energies of 22 transition metals missed by 0.4 eV per atom on average, and a compound carries its elements' errors in proportion.", "A label such as F1 counts that element's sites, in the structure's order.", "The formation energy is relative to fcc Pd (ferromagnetic in r²SCAN+rVV10, unlike the real metal; the moments lower that metal by about 10 meV per Pd atom), fcc Au and F₂ molecules.", "Our list of phases has no other structure of this formula, so none was compared."], "caution": "Some of these results are doubtful; see the notes after them.", "values": {"formation_energy_eV_per_atom": -1.238, "energy_above_hull_meV_per_atom": 84, "cohesive_energy_eV_per_atom": 2.84, "band_gap_eV": 0.93, "gap_is_direct": true, "least_direct_gap_eV": 0.93, "density_g_per_cm3": 4.74, "volume_Å3_per_atom": 15.47, "magnetic_order": "none", "formation_energy_with_spin_orbit_eV_per_atom": -1.249, "band_gap_with_spin_orbit_eV": 0.92, "least_direct_gap_with_spin_orbit_eV": 0.92, "dimensions_of_bonding": 2, "is_polar": false, "nearest_neighbours_Å": {"Pd–F": 1.84, "Au–F": 1.96}, "neighbours": {"Pd": "6 F (1 at 1.84, 2 at 1.85 and 3 at 2.00 Å) [PdF₆ octahedron, angles 87 to 97°]", "Au": "4 F at 1.96 Å [AuF₄, with angles of 82, 100 and 165°]", "F1": "2 Pd at 2.00 Å (180° apart)", "F2": "1 Pd at 1.84 Å", "F3": "1 Pd at 1.85 Å", "F4": "1 Au at 1.96 Å and 1 Pd at 2.00 Å (Au–F–Pd 129°)"}, "shortest_distances_of_other_pairs_Å": {"Pd–Au": 3.58, "Pd–Pd": 4.0}, "lowest_mixture_of_other_formulas": [{"formula": "PdF4", "space_group": "I4_1md", "share_of_atoms": 0.714, "formation_energy_eV_per_atom": -1.389, "structure_is_from": "the Materials Project"}, {"formula": "AuF3", "space_group": "P6_122", "share_of_atoms": 0.286, "formation_energy_eV_per_atom": -1.153, "structure_is_from": "the Materials Project"}], "energy_above_that_mixture_meV_per_atom": 84}, "structure": {"cell": {"a": 7.833, "b": 10.412, "c": 10.62}, "sites": [["Pd", "8j", 0.2214, 0.4044, 0], ["Au", "4a", 0, 0, 0.25], ["F", "4d", 0.5, 0, 0], ["F", "8j", 0.0676, 0.826, 0], ["F", "16k", 0.1461, 0.3016, 0.1307], ["F", "16k", 0.1891, 0.0243, 0.1312]], "relaxed_in": "r²SCAN+rVV10", "before_relaxation": {"source": "a calculated one from the Alexandria database", "space_group": "Ibam", "cell": {"a": 7.999, "b": 10.932, "c": 10.86}, "sites": [["Pd", "8j", 0.2195, 0.4064, 0], ["Au", "4a", 0, 0, 0.25], ["F", "4d", 0.5, 0, 0], ["F", "8j", 0.072, 0.8266, 0], ["F", "16k", 0.1375, 0.3074, 0.1288], ["F", "16k", 0.1894, 0.0229, 0.1297]]}}, "notes_on_the_results": {"notes": ["In a separate calculation of its elastic constants at 0 K, a strain lowered the structure's energy, so it came out mechanically unstable. These values are for it undistorted.", "Through its 6 F, Pd shares corners with 1 Pd (Pd–F–Pd 180°) and 2 Au. Through its 4 F, Au shares corners with 4 Pd.", "The strongest bonds, judged by their lengths, form layers, and the shortest contact between those is F–F at 2.55 Å.", "No moments survive from a start with parallel spins.", "The band gap is direct, at Γ.", "In our tests on compounds of Rh, Ir, Pd, Pt or Au with oxygen or a halogen, so narrow a gap in r²SCAN+rVV10 was typically 45 to 65% narrower than HSE06's, which may itself be too wide."]}, "run_times": {"relaxation_and_ground_state": ["The learned potential PET-MAD, first guess at the structure, which DFT may not use (28 atoms): 20 s on 4 vCPUs (AMD EPYC).", "Our DFT code, r²SCAN+rVV10 single point, 2 runs (28 atoms): 10 s (3×3×3 k-mesh, spin-polarised) and 15 s (128 k-points) on 16 vCPUs (AMD EPYC).", "Our DFT code, r²SCAN+rVV10 single point (28 atoms, 32 k-points): 15 s on 4 vCPUs (AMD EPYC).", "Our DFT code, r²SCAN+rVV10 relaxation, 3 runs (28 atoms): from 7 s (45 k-points, 2 steps) to 18 s (45 k-points, 10 steps) on 16 vCPUs (AMD EPYC), summing to 37 s.", "Our DFT code, r²SCAN+rVV10 single point with band energies, 2 runs (28 atoms, 72 k-points): 7 s (bands at 4 k-points) and 12 s (bands at 51 k-points) on 16 vCPUs (AMD EPYC).", "Our DFT code, r²SCAN+rVV10+SOC single point with band energies (28 atoms, 32 k-points, bands at 10 k-points): 29 s on 16 vCPUs (AMD EPYC).", "Together these used 32 vCPU-minutes."]}}